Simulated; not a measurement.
{"formula": "CaCO3", "space_group": "R-3c", "property": "relaxed structure and ground state", "method": {"name": "r²SCAN", "program": "dft", "in_general": "The crystal is relaxed with density functional theory in a plane-wave PAW code, using r²SCAN, a meta-GGA functional, with spin. DFT starts from a learned potential's guess (PET-MAD or PET-OMat) where that lies near the starting structure, and from the starting structure too where the guess goes far. A few collinear magnetic orders are tried wherever a moment survives, and the relaxation keeps the starting symmetry unless such an order lowers it. All this is at 0 K, for perfectly ordered crystals, without zero-point energy, spin–orbit coupling, a Hubbard U or long-range dispersion forces."}, "structure": {"cell": {"a": 5.003, "c": 16.97}, "sites": [["Ca", "6b", 0, 0, 0], ["C", "6a", 0, 0, 0.25], ["O", "18e", 0.2571, 0, 0.25]], "relaxed_in": "r²SCAN", "starting_structure": "a measured one from the Crystallography Open Database", "before_relaxation": {"space_group": "R-3c", "cell": {"a": 4.988, "c": 17.061}, "sites": [["Ca", "6b", 0, 0, 0], ["C", "6a", 0, 0, 0.25], ["O", "18e", 0.2567, 0, 0.25]]}}, "values": {"volume_Å3_per_atom": 12.26, "density_g_per_cm3": 2.71, "formation_energy_eV_per_atom": -2.433, "cohesive_energy_eV_per_atom": 6.08, "band_gap_eV": 5.8, "least_direct_gap_eV": 5.91, "magnetic_order": "none"}, "measured": ["Measured at 297 K: a = 4.988 Å and c = 17.061 Å (Markgraf and Reeder, American Mineralogist 70, 590, 1985; COD 9000965). The relaxed volume is 0.1% larger. In the measured cell, the relaxed fractional coordinates put every atom within 0.01 Å of its measured place."], "notes_on_the_results": {"notes": ["Relaxed CaCO₃: space group R-3c, 10 atoms in the primitive cell, 12.26 Å³ per atom, 2.71 g/cm³", "Neighbours: Ca has 6 O at 2.36 Å [CaO₆ octahedron]. C has 3 O at 1.29 Å. O has 1 C at 1.29 Å and 2 Ca at 2.36 Å.", "Formation energy: −2.433 eV per atom, from fcc Ca (space group Fm-3m), graphite (space group P6_3/mmc) and O₂ molecules.", "Magnetism: no moments survive from a start with parallel spins.", "Band gap (r²SCAN): 5.80 eV, indirect, from the zone-boundary point k = (0, 0.5, 1) to a point near k = (0, 0, 1.07). The least direct gap is 5.91 eV, at the zone-boundary point k = (0, 0.5, 1). Here k is in the reciprocal axes of the conventional cell."]}, "run_times": {"this_calculation": ["r²SCAN single point, 2 runs (10 atoms): 6 s (320 k-points) and 8 s (108 k-points, spin-polarised) on 4 vCPUs (AMD EPYC).", "r²SCAN relaxation (10 atoms, 108 k-points, 4 steps): 7 s on 4 vCPUs (AMD EPYC).", "r²SCAN single point with band energies, 2 runs (10 atoms, 108 k-points): 3 s (bands at 18 k-points) and 4 s (bands at 66 k-points) on 4 vCPUs (AMD EPYC).", "Together these used 1.9 vCPU-minutes."]}}